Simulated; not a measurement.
{"material": "amorphous Al₀.₅Mg₀.₅O₀.₉₁N₀.₂₃ on monolayer WS₂", "family": "amorphous insulators on monolayer channels", "design": {"channel": "WS2", "host": "Mg", "guest": "Al", "share": 0.5, "nitrogen": 0.2}, "what": "one cell of amorphous Al₀.₅Mg₀.₅O₀.₉₁N₀.₂₃", "formula": "Al30Mg30N14O54", "method": "Quenched from the melt with the learned potential PET-MAD, which also gave the vibrations, and relaxed with its cell in r²SCAN (our DFT code). The gap with vibrations is from one snapshot, so its difference from the gap at rest is noisy. A gap is at Γ. It passes over one filled level for every 20 anions, and up to as many empty ones that are spread over fewer than ten atoms. The optical permittivity is from r²SCAN in VASP.", "check_against_measurements": {"summary": "This method failed its check, against 20 barriers for holes by photoemission on MoS₂ and WS₂ of one or more layers. A change of insulator was 1.31 eV off (root mean square), where 0.5 was allowed and predicting no change gives 1.28. The values were 1.0 eV off, and the worst, one each of TiO₂ and ZnO, 2.5 eV. Three changes of channel on silica were 0.95 eV off, against 0.57. Six conduction edges by internal photoemission were from 0.4 eV too low to 1.4 eV too high. These figures are from before hydrogen was tethered to the anions in the melt. The channel's gap, which the barrier for electrons subtracts, is unchecked, as are the density, the permittivity and the bonds.", "properties": {}}, "caveats": ["By our own rule, a cell is partly crystallised if its cations' strongest Bragg peak is over half a perfect crystal's. Glassy ones have 0.15 to 0.4 of it, and some lie between.", "The hybrid's gaps of these glasses can miss those of real films by about 2 eV either way. Silica's is 9.9 eV against a measured 8.9 (Afanas'ev and Stesmans, 2000)."], "quench_ps": 14.1, "partly_crystallised": false, "density_g_cm3": 2.834, "optical_permittivity_zz": 3.045, "gap_ev": {"r2scan": 2.842, "hse06": 3.684, "dielectric_dependent_pbe0": 5.077, "dielectric_dependent_pbe0_with_vibrations": 4.948}, "cations": {"Al": {"anions_around": 4.1, "median_bond_angstrom": 1.814}, "Mg": {"anions_around": 4.333, "median_bond_angstrom": 2.044}}, "largest_force_left_ev_angstrom": 0.02, "structure_from_learned_potential": {"lattice_angstrom": [[11.528, 0.0, 0.0], [0.0, 11.528, 0.0], [0.0, 0.0, 11.528]], "sites_fractional": [["Mg", 0.2461, 0.6212, 0.0693], ["O", 0.6741, 0.9982, 0.1772], ["N", 0.5954, 0.552, 0.0895], ["Mg", 0.6159, 0.5486, 0.2786], ["O", 0.9572, 0.4195, 0.5333], ["Al", 0.6813, 0.0901, 0.8361], ["Mg", 0.9966, 0.0123, 0.2439], ["Mg", 0.9665, 0.549, 0.9972], ["N", 0.1824, 0.2574, 0.2587], ["O", 0.803, 0.8748, 0.5452], ["O", 0.3765, 0.6461, 0.349], ["N", 0.3343, 0.0438, 0.3822], ["O", 0.0425, 0.3993, 0.0395], ["O", 0.4084, 0.6292, 0.5978], ["O", 0.4897, 0.3394, 0.0606], ["O", 0.5803, 0.0538, 0.3808], ["O", 0.7937, 0.5806, 0.9511], ["Al", 0.4594, 0.0996, 0.4625], ["Mg", 0.9001, 0.405, 0.6999], ["Mg", 0.1041, 0.6381, 0.7146], ["Mg", 0.7249, 0.847, 0.6956], ["Al", 0.0875, 0.0552, 0.0338], ["O", 0.4891, 0.0617, 0.6059], ["Mg", 0.8563, 0.2788, 0.4865], ["Al", 0.4417, 0.4774, 0.0981], ["Al", 0.8983, 0.7552, 0.5888], ["Mg", 0.7453, 0.1517, 0.0957], ["Mg", 0.1309, 0.4105, 0.5539], ["Al", 0.5244, 0.8813, 0.8742], ["O", 0.0315, 0.0183, 0.6844], ["Mg", 0.0792, 0.7449, 0.3863], ["Al", 0.7928, 0.3517, 0.2503], ["Al", 0.4795, 0.1037, 0.0104], ["Al", 0.1972, 0.9849, 0.4349], ["N", 0.3008, 0.4943, 0.1735], ["N", 0.8234, 0.6428, 0.5079], ["Mg", 0.6658, 0.1499, 0.5925], ["N", 0.7882, 0.4958, 0.3141], ["Al", 0.3741, 0.884, 0.3575], ["O", 0.2322, 0.3494, 0.9151], ["O", 0.993, 0.6072, 0.3442], ["O", 0.9906, 0.5179, 0.804], ["Mg", 0.4398, 0.2105, 0.694], ["O", 0.8465, 0.986, 0.3234], ["Al", 0.5573, 0.352, 0.4476], ["Mg", 0.1909, 0.8585, 0.1871], ["N", 0.8399, 0.1353, 0.5854], ["Mg", 0.7247, 0.7061, 0.0542], ["Al", 0.9205, 0.1224, 0.7204], ["Al", 0.6855, 0.5811, 0.5609], ["O", 0.5358, 0.5908, 0.8066], ["N", 0.9351, 0.0992, 0.0783], ["O", 0.0265, 0.8326, 0.2193], ["Mg", 0.1485, 0.1362, 0.6319], ["Mg", 0.2873, 0.277, 0.4117], ["Al", 0.8623, 0.632, 0.2619], ["O", 0.4531, 0.8858, 0.2237], ["Al", 0.8906, 0.9846, 0.972], ["Al", 0.5249, 0.6212, 0.9547], ["O", 0.1679, 0.1201, 0.9317], ["O", 0.0898, 0.6851, 0.0123], ["O", 0.0347, 0.9109, 0.9796], ["O", 0.1359, 0.249, 0.4989], ["Mg", 0.1961, 0.3665, 0.1161], ["Al", 0.0656, 0.2194, 0.3586], ["O", 0.6583, 0.4011, 0.8867], ["O", 0.6832, 0.2636, 0.4602], ["O", 0.4433, 0.251, 0.489], ["Mg", 0.6012, 0.4387, 0.7334], ["Al", 0.4982, 0.6932, 0.7053], ["Al", 0.7833, 0.9011, 0.212], ["Mg", 0.962, 0.2762, 0.122], ["O", 0.2215, 0.8482, 0.3544], ["O", 0.4426, 0.8358, 0.4822], ["O", 0.7606, 0.7584, 0.2642], ["Mg", 0.2852, 0.1208, 0.2201], ["Mg", 0.7209, 0.7716, 0.4345], ["O", 0.3807, 0.5599, 0.9682], ["O", 0.2899, 0.7899, 0.0672], ["Al", 0.5373, 0.0216, 0.2371], ["O", 0.629, 0.7158, 0.6333], ["Mg", 0.906, 0.0001, 0.4934], ["O", 0.0639, 0.0535, 0.3999], ["O", 0.6379, 0.9471, 0.7982], ["Mg", 0.8283, 0.6044, 0.7921], ["Mg", 0.326, 0.4606, 0.8347], ["O", 0.9818, 0.2617, 0.7577], ["O", 0.4411, 0.8243, 0.7573], ["Mg", 0.0667, 0.3621, 0.8724], ["N", 0.9116, 0.2544, 0.3121], ["Al", 0.7133, 0.4613, 0.0106], ["O", 0.4347, 0.9602, 0.9766], ["N", 0.5555, 0.7725, 0.9886], ["Al", 0.4626, 0.6854, 0.4633], ["O", 0.6029, 0.6494, 0.4206], ["O", 0.426, 0.394, 0.7119], ["Al", 0.5241, 0.2786, 0.1966], ["Mg", 0.5616, 0.277, 0.9125], ["O", 0.6187, 0.2026, 0.745], ["N", 0.4969, 0.4041, 0.3048], ["O", 0.8977, 0.6537, 0.1191], ["O", 0.8634, 0.7573, 0.7396], ["N", 0.0506, 0.7767, 0.5577], ["O", 0.1643, 0.0184, 0.1589], ["O", 0.1633, 0.7916, 0.7686], ["O", 0.2933, 0.4445, 0.4635], ["Al", 0.3552, 0.4985, 0.3211], ["Al", 0.8985, 0.5268, 0.4387], ["O", 0.8054, 0.3628, 0.0938], ["Al", 0.1098, 0.8835, 0.6598], ["Al", 0.9804, 0.7793, 0.0818], ["O", 0.4161, 0.1838, 0.8937], ["Al", 0.2688, 0.2078, 0.8668], ["O", 0.6753, 0.2438, 0.2277], ["N", 0.6315, 0.1295, 0.9753], ["O", 0.2239, 0.9652, 0.5857], ["Mg", 0.3926, 0.9237, 0.6258], ["O", 0.8346, 0.8639, 0.0609], ["O", 0.2713, 0.1971, 0.7163], ["Mg", 0.1705, 0.8137, 0.9285], ["N", 0.453, 0.1342, 0.1666], ["Mg", 0.7342, 0.1278, 0.3455], ["Al", 0.4367, 0.8389, 0.075], ["O", 0.5767, 0.4637, 0.5508], ["O", 0.8395, 0.055, 0.8411], ["Al", 0.3561, 0.4834, 0.6043], ["O", 0.7562, 0.4969, 0.6815], ["O", 0.2174, 0.5034, 0.6801]]}, "structure_after_r2scan": {"lattice_angstrom": [[11.285, 0.33, -0.321], [0.33, 11.688, 0.036], [-0.321, 0.036, 11.562]], "sites_fractional": [["Mg", 0.2434, 0.6273, 0.0614], ["O", 0.6338, 0.9462, 0.1667], ["N", 0.5924, 0.5477, 0.0905], ["Mg", 0.6145, 0.5452, 0.2789], ["O", 0.9638, 0.4188, 0.5393], ["Al", 0.6807, 0.0847, 0.8393], ["Mg", 0.9947, 0.0137, 0.2339], ["Mg", 0.9682, 0.5469, 0.9849], ["N", 0.1712, 0.2597, 0.252], ["O", 0.7714, 0.874, 0.5358], ["O", 0.3736, 0.6452, 0.3478], ["N", 0.3376, 0.0406, 0.3849], ["O", 0.0404, 0.3954, 0.0394], ["O", 0.3983, 0.6356, 0.5979], ["O", 0.4869, 0.339, 0.0609], ["O", 0.59, 0.0612, 0.3797], ["O", 0.7841, 0.5808, 0.9447], ["Al", 0.4657, 0.0988, 0.4614], ["Mg", 0.908, 0.4116, 0.7036], ["Mg", 0.1048, 0.6211, 0.7388], ["Mg", 0.7084, 0.8497, 0.6893], ["Al", 0.0895, 0.0619, 0.0286], ["O", 0.4967, 0.0584, 0.6048], ["Mg", 0.8699, 0.2751, 0.4958], ["Al", 0.4396, 0.4769, 0.0975], ["Al", 0.8897, 0.767, 0.5874], ["Mg", 0.7689, 0.1984, 0.0795], ["Mg", 0.1424, 0.4048, 0.5607], ["Al", 0.5215, 0.8802, 0.877], ["O", 0.0537, 0.0227, 0.7125], ["Mg", 0.072, 0.7603, 0.3804], ["Al", 0.7964, 0.3561, 0.2561], ["Al", 0.4961, 0.0963, 0.0195], ["Al", 0.1981, 0.9849, 0.4347], ["N", 0.2968, 0.4989, 0.1694], ["N", 0.8257, 0.6408, 0.5236], ["Mg", 0.6773, 0.151, 0.592], ["N", 0.7957, 0.5009, 0.314], ["Al", 0.3743, 0.883, 0.3609], ["O", 0.2367, 0.3509, 0.9161], ["O", 0.9961, 0.6135, 0.3561], ["O", 0.985, 0.5254, 0.8053], ["Mg", 0.4431, 0.207, 0.6932], ["O", 0.8408, 0.9892, 0.3055], ["Al", 0.5522, 0.3533, 0.4506], ["Mg", 0.2028, 0.8591, 0.1854], ["N", 0.8526, 0.1207, 0.5747], ["Mg", 0.7202, 0.7041, 0.0517], ["Al", 0.9246, 0.1159, 0.7207], ["Al", 0.6835, 0.5819, 0.5667], ["O", 0.5238, 0.583, 0.8093], ["N", 0.9392, 0.1117, 0.0766], ["O", 0.0362, 0.8301, 0.2124], ["Mg", 0.1542, 0.1302, 0.6336], ["Mg", 0.2862, 0.2843, 0.404], ["Al", 0.8702, 0.6266, 0.2558], ["O", 0.4307, 0.8864, 0.2236], ["Al", 0.8849, 0.9962, 0.9776], ["Al", 0.5149, 0.6192, 0.9553], ["O", 0.1573, 0.1507, 0.9383], ["O", 0.0824, 0.6885, 0.9967], ["O", 0.0354, 0.9241, 0.9751], ["O", 0.1465, 0.2459, 0.4989], ["Mg", 0.2037, 0.3694, 0.1096], ["Al", 0.069, 0.2138, 0.3623], ["O", 0.6643, 0.3881, 0.8941], ["O", 0.6894, 0.2748, 0.4683], ["O", 0.4461, 0.2486, 0.4852], ["Mg", 0.6027, 0.4333, 0.7403], ["Al", 0.4894, 0.6918, 0.7106], ["Al", 0.7741, 0.8965, 0.205], ["Mg", 0.9889, 0.2814, 0.1476], ["O", 0.2222, 0.8507, 0.3593], ["O", 0.4544, 0.8306, 0.4828], ["O", 0.7686, 0.7543, 0.2619], ["Mg", 0.2834, 0.1207, 0.2196], ["Mg", 0.7148, 0.7623, 0.4243], ["O", 0.3724, 0.559, 0.9651], ["O", 0.2885, 0.7912, 0.0558], ["Al", 0.5286, 0.0152, 0.2446], ["O", 0.6254, 0.7052, 0.6492], ["Mg", 0.8994, 0.9766, 0.4836], ["O", 0.0668, 0.0586, 0.3873], ["O", 0.6343, 0.9445, 0.8072], ["Mg", 0.8184, 0.614, 0.7837], ["Mg", 0.3236, 0.4558, 0.8303], ["O", 0.9708, 0.2584, 0.7583], ["O", 0.4378, 0.8275, 0.7559], ["Mg", 0.0644, 0.3141, 0.8948], ["N", 0.9126, 0.2549, 0.3213], ["Al", 0.7146, 0.4638, 0.0111], ["O", 0.437, 0.9629, 0.979], ["N", 0.5501, 0.7655, 0.9864], ["Al", 0.4588, 0.6804, 0.4673], ["O", 0.6032, 0.6396, 0.4267], ["O", 0.4312, 0.3842, 0.7183], ["Al", 0.5247, 0.2765, 0.198], ["Mg", 0.5598, 0.2749, 0.9177], ["O", 0.6224, 0.1967, 0.7437], ["N", 0.4966, 0.4036, 0.3032], ["O", 0.9029, 0.6521, 0.1145], ["O", 0.8618, 0.7652, 0.7368], ["N", 0.0194, 0.8331, 0.5315], ["O", 0.171, 0.0174, 0.1542], ["O", 0.1531, 0.7796, 0.7563], ["O", 0.2955, 0.4461, 0.4615], ["Al", 0.3523, 0.5015, 0.3191], ["Al", 0.9027, 0.5316, 0.4452], ["O", 0.8114, 0.366, 0.1012], ["Al", 0.1074, 0.889, 0.6544], ["Al", 0.9796, 0.7774, 0.0789], ["O", 0.4254, 0.1758, 0.899], ["Al", 0.276, 0.2099, 0.8709], ["O", 0.6821, 0.2487, 0.2258], ["N", 0.6485, 0.124, 0.9839], ["O", 0.2266, 0.9646, 0.5858], ["Mg", 0.4014, 0.9264, 0.6199], ["O", 0.8379, 0.8714, 0.0606], ["O", 0.273, 0.1981, 0.7213], ["Mg", 0.1582, 0.8169, 0.9165], ["N", 0.4532, 0.1372, 0.1686], ["Mg", 0.7451, 0.1387, 0.3498], ["Al", 0.437, 0.841, 0.0742], ["O", 0.5479, 0.4666, 0.5543], ["O", 0.8402, 0.0548, 0.8365], ["Al", 0.3746, 0.4835, 0.6015], ["O", 0.7497, 0.4899, 0.6824], ["O", 0.2245, 0.504, 0.6787]]}, "run_times": ["r²SCAN and HSE06 on the channel in our DFT code, 2 runs (3 to 12 atoms): 22 to 28 s each on 16 vCPUs (AMD EPYC, Intel Xeon).", "melt, quench and vibrations of the glass with PET-MAD, 6 runs (128 atoms): 2,380 to 2,779 s each on 4 vCPUs (AMD EPYC).", "r²SCAN relaxation of the glass in our DFT code, 6 runs (128 atoms): 133 to 356 s each on 16 vCPUs (AMD EPYC).", "levels of the glass in our DFT code, once with HSE06 and twice with dielectric-dependent PBE0, 6 runs (128 atoms): 205 to 365 s each on 16 vCPUs (AMD EPYC, Intel Xeon).", "melt and quench of the film with PET-MAD, 16 runs (157 atoms): 1,321 to 4,149 s each on 4 vCPUs (AMD EPYC, Intel Xeon).", "relaxation of the sheet on the film with PET-MAD and D3, 16 runs (193 atoms): 454 to 934 s each on 4 vCPUs (AMD EPYC, Intel Xeon).", "r²SCAN+rVV10 relaxation of the stack in our DFT code, 16 runs (193 atoms): 60 to 250 s each on 16 vCPUs (AMD EPYC, Intel Xeon)."]}